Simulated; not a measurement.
{"material": "Eu on ZnTe(001)", "family": "semiconductors under one contact", "design": {"semiconductor": "ZnTe", "face": "(001)", "contact": "Eu"}, "name": "Eu on ZnTe(001)", "semiconductor": "ZnTe", "semiconductor_face": "(001)", "contact": "Eu", "contact_structure": "bcc", "contact_space_group": "Im-3m", "spin": "collinear, started from parallel moments", "terminating_element": null, "segregated_element": null, "method": "Periodic cells of alternating semiconductor and contact, each with two interfaces and its own orientation of the contact, which takes the strain. The learned potential PET-MAD chose each cell's endings and arrangement. Our DFT code then relaxed all but the semiconductor's middle in r²SCAN (PAW, 480 eV). A barrier joins r²SCAN's Fermi level to the bulk's HSE06 band edges through the electrostatic potential in that middle, with spin–orbit coupling in the valence edge. It and the interface energy are means of the cell's two interfaces. The interface energy is against the bulk semiconductor and the strained contact, whose strain energy is r²SCAN's, at the chemical potentials given, which are in the middle of any range that is left free, and against the pure element for any added atoms. What any stress in that crystal adds to their difference is taken out. The comparison with measurements doesn't test that strain energy. The interface energy with no reservoir has each cell at the potentials that favour it least, of those that the two crystals allow. A relaxation has settled once its forces are under 0.12 eV/Å and the next step promises under 0.03 eV, or once they are under 0.35 eV/Å and two steps have gained under 0.03 eV.", "check_against_measurements": {"summary": "The calculated electron barriers were compared with 84 published values, for cleanly laid metals and a few silicides on 16 semiconductors, and their difference between two semiconductors under one contact was 0.42 eV off (root mean square), or 0.38 eV without two partly finished cases. Diamond, SiC, GaN and ZnO were then set aside, as their barriers had been 0.6 to 1.2 eV off in separate checks of changing the contact, and on the other eleven it was 0.30 eV off, against 0.58 eV for predicting none, with barriers that were 0.16 eV too low on average, and nearly 0.4 eV on ZnS, ZnTe and CdTe. The difference between two contacts on one III–V crystal was worse than predicting none, and so was that between two nitrides or other such compounds on Si or Ge. On Ge, counting a later comparison, six of the seven contacts that were calculated under 0.35 eV measure 0.49 to 0.60. The ordered alloys, InAs, GaSb, AlSb, AlP, BP, BAs, BeTe, CdSe, the polar faces of CdS, compound contacts on any of these but Si and Ge, hole barriers, interface energies and the effect of changing the face are unchecked.", "properties": {"electron barrier": {"bar": "missed, with an error in a change of 0.42 eV, against a bar of 0.40 and 1.50 for predicting no change, once two partly finished cases are counted", "least_change_taken_as_resolved": "0.45 eV"}}, "failed": {"a barrier's change between two contacts on one III–V crystal": "an error in a change of 0.22 eV, against a bar of 0.40 and 0.17 for predicting no change", "a barrier's change between two nitrides or other such compounds on Si or Ge": "an error in a change of 0.36 eV, against a bar of 0.40 and 0.26 for predicting no change"}}, "notes": ["every interface is clean and at 0 K; the search lets the outer 3 to 4 Å of each crystal mix, which for a reactive metal can take up most or all of the contact, as that may be only 11 Å thick", "the search is short and can miss the lowest arrangement, and the barriers have no image lowering or band bending", "the k-mesh is shifted to leave out the zone's centre, so states at a band's very edge aren't sampled; a negative barrier means that the Fermi level lies in the band, and its size is rough", "VASP supplied the band edges' small steps from the k-mesh to the true extrema, and the spin–orbit shift", "the learned potential was given Sr in place of Eu"], "caution": "Some of these results are doubtful; see the notes after them.", "electron_barrier_eV": 0.68, "hole_barrier_eV": 1.27, "hse06_band_gap_eV": 1.96, "interface_energy_J_per_m2": -4.26, "interface_energy_with_no_reservoir_J_per_m2": -3.85, "values_are": "means over the cells", "cells_without_a_result": 0, "barrier_standard_error_eV": null, "barrier_standard_error_is": null, "chemical_potentials_against_the_elements_eV": {"Zn": -0.57, "Te": -0.57, "Eu": 0.0}, "cells": [{"contact_face": "(100)", "contact_strains_percent": [-2.8, -2.8], "area_angstrom2": 37.4, "formula": "Eu12Te20Zn17", "electron_barrier_eV": 0.74, "hole_barrier_eV": 1.22, "interface_energy_J_per_m2": -4.32, "rough_electron_barriers_at_the_semiconductors_upper_and_lower_faces_from_the_field_in_its_middle_eV": null, "k_mesh": [4, 4, 1], "largest_force_eV_per_angstrom": 0.056, "relaxation_settled": true, "thickest_mixed_layer_angstrom": 9.6, "contact_atoms": 12, "contact_atoms_over_3.6_angstrom_from_the_semiconductors": 0, "structure_from_the_learned_potential": {"lattice_angstrom": [[4.324, 4.324, 0.0], [-4.324, 4.324, 0.0], [-3.905, -4.286, 42.207]], "species": ["Zn", "Te", "Te", "Eu", "Eu", "Te", "Te", "Eu", "Eu", "Te", "Zn", "Zn", "Zn", "Te", "Te", "Zn", "Zn", "Te", "Te", "Zn", "Zn", "Te", "Te", "Zn", "Zn", "Te", "Te", "Zn", "Zn", "Te", "Te", "Zn", "Zn", "Te", "Te", "Zn", "Eu", "Eu", "Zn", "Te", "Eu", "Eu", "Te", "Te", "Eu", "Eu", "Zn", "Eu", "Eu"], "cartesian_positions_angstrom": [[-0.254, 8.718, -21.768], [2.154, 4.286, -17.71], [-2.149, 4.294, -17.663], [4.309, 4.265, -15.056], [0.027, 4.284, -15.047], [-2.163, 6.404, -13.67], [-2.154, 2.139, -13.691], [-0.006, 2.147, -11.083], [0.009, 6.471, -11.083], [2.161, 4.298, -9.965], [-2.165, 4.332, -9.544], [-0.038, 4.32, -8.472], [-4.288, 4.321, -8.471], [0.001, 2.155, -6.912], [-0.001, 6.481, -6.911], [2.162, 6.486, -5.35], [2.162, 2.162, -5.35], [-2.162, 4.324, -3.822], [2.162, 4.324, -3.822], [4.324, 4.324, -2.293], [0.0, 4.324, -2.293], [0.0, 2.162, -0.764], [0.0, 6.486, -0.764], [2.162, 6.486, 0.764], [2.162, 2.162, 0.764], [-2.162, 4.324, 2.293], [2.162, 4.324, 2.293], [4.324, 4.324, 3.822], [0.0, 4.324, 3.822], [0.0, 2.162, 5.35], [0.0, 6.486, 5.35], [2.161, 6.496, 6.867], [2.163, 2.16, 6.867], [2.06, 4.329, 8.433], [-2.057, 4.329, 8.442], [-0.005, 0.03, 9.954], [-2.18, 2.176, 11.036], [2.136, 2.194, 11.048], [-0.02, 0.052, 12.495], [-0.033, 4.356, 12.594], [2.163, 4.435, 15.199], [-2.208, 4.428, 15.245], [-0.038, 6.568, 16.625], [-0.001, 2.306, 16.64], [2.15, 6.426, 19.093], [-2.159, 6.623, 19.251], [-1.77, 4.265, 21.277], [-3.906, 2.168, 23.115], [-3.92, -2.171, 23.278]]}, "structure_relaxed_in_r2scan": {"lattice_angstrom": [[4.324, 4.324, 0.0], [-4.324, 4.324, 0.0], [-3.946, -4.313, 41.769]], "species": ["Zn", "Te", "Te", "Eu", "Eu", "Te", "Te", "Eu", "Eu", "Te", "Zn", "Zn", "Zn", "Te", "Te", "Zn", "Zn", "Te", "Te", "Zn", "Zn", "Te", "Te", "Zn", "Zn", "Te", "Te", "Zn", "Zn", "Te", "Te", "Zn", "Zn", "Te", "Te", "Zn", "Eu", "Eu", "Zn", "Te", "Eu", "Eu", "Te", "Te", "Eu", "Eu", "Zn", "Eu", "Eu"], "cartesian_positions_angstrom": [[-0.166, 8.657, -21.408], [2.128, 4.301, -17.539], [-2.174, 4.303, -17.489], [4.288, 4.3, -14.918], [0.009, 4.3, -14.909], [-2.173, 6.433, -13.584], [-2.172, 2.167, -13.591], [-0.007, 2.149, -10.962], [-0.002, 6.474, -10.962], [2.158, 4.31, -9.944], [-2.166, 4.31, -9.798], [-0.118, 4.32, -8.462], [-4.214, 4.32, -8.462], [-0.001, 2.16, -6.892], [0.0, 6.483, -6.892], [2.162, 6.486, -5.35], [2.162, 2.162, -5.35], [-2.162, 4.324, -3.822], [2.162, 4.324, -3.822], [4.324, 4.324, -2.293], [0.0, 4.324, -2.293], [0.0, 2.162, -0.764], [0.0, 6.486, -0.764], [2.162, 6.486, 0.764], [2.162, 2.162, 0.764], [-2.162, 4.324, 2.293], [2.162, 4.324, 2.293], [4.324, 4.324, 3.822], [0.0, 4.324, 3.822], [0.0, 2.162, 5.35], [0.0, 6.486, 5.35], [2.161, 6.49, 6.896], [2.162, 2.165, 6.896], [2.065, 4.328, 8.481], [-2.064, 4.328, 8.481], [0.001, 0.02, 9.97], [-2.164, 2.18, 11.085], [2.154, 2.185, 11.086], [-0.003, 0.031, 12.514], [-0.011, 4.354, 12.558], [2.182, 4.373, 15.107], [-2.178, 4.366, 15.144], [0.002, 6.507, 16.516], [0.016, 2.236, 16.514], [2.201, 6.418, 19.0], [-2.129, 6.615, 19.034], [-1.728, 4.33, 21.25], [-3.98, 2.163, 22.9], [-3.982, -2.18, 22.918]]}}, {"contact_face": "(100)", "contact_strains_percent": [-2.8, -2.8], "area_angstrom2": 93.5, "formula": "Eu26Te49Zn40", "electron_barrier_eV": 0.63, "hole_barrier_eV": 1.33, "interface_energy_J_per_m2": -4.19, "rough_electron_barriers_at_the_semiconductors_upper_and_lower_faces_from_the_field_in_its_middle_eV": null, "k_mesh": [4, 4, 1], "largest_force_eV_per_angstrom": 0.079, "relaxation_settled": true, "thickest_mixed_layer_angstrom": 9.4, "contact_atoms": 26, "contact_atoms_over_3.6_angstrom_from_the_semiconductors": 0, "structure_from_the_learned_potential": {"lattice_angstrom": [[4.324, 8.647, 0.0], [-8.647, 4.324, 0.0], [2.667, -2.709, 39.523]], "species": ["Te", "Te", "Te", "Te", "Te", "Te", "Eu", "Eu", "Eu", "Te", "Eu", "Te", "Eu", "Zn", "Zn", "Te", "Eu", "Zn", "Te", "Eu", "Eu", "Zn", "Te", "Te", "Zn", "Zn", "Zn", "Zn", "Zn", "Zn", "Te", "Te", "Te", "Te", "Te", "Zn", "Zn", "Zn", "Zn", "Zn", "Te", "Te", "Te", "Te", "Te", "Zn", "Zn", "Zn", "Zn", "Zn", "Te", "Te", "Te", "Te", "Te", "Zn", "Zn", "Zn", "Zn", "Zn", "Te", "Te", "Te", "Te", "Te", "Zn", "Zn", "Zn", "Zn", "Zn", "Te", "Te", "Te", "Te", "Te", "Zn", "Zn", "Zn", "Zn", "Zn", "Te", "Te", "Te", "Te", "Te", "Eu", "Eu", "Eu", "Zn", "Zn", "Zn", "Te", "Te", "Te", "Eu", "Eu", "Eu", "Eu", "Eu", "Zn", "Te", "Te", "Zn", "Te", "Eu", "Eu", "Eu", "Eu", "Eu", "Te", "Eu", "Eu", "Eu", "Eu", "Eu"], "cartesian_positions_angstrom": [[-2.326, 5.499, -20.242], [-4.769, 9.501, -19.454], [-5.4, 3.143, -17.9], [0.932, 2.787, -16.783], [1.391, 8.706, -17.683], [-2.444, 6.608, -16.178], [-4.511, 8.364, -14.301], [-0.982, 9.507, -15.285], [-5.765, 4.878, -14.848], [-3.983, 11.444, -14.89], [-0.648, 1.368, -13.789], [-3.353, 2.998, -13.952], [-1.417, 5.478, -12.919], [1.709, 3.187, -12.766], [1.626, 5.681, -12.782], [-2.054, 8.58, -12.22], [-4.147, 10.848, -11.188], [0.096, 3.089, -10.868], [-1.25, 0.666, -10.669], [0.194, 10.628, -10.706], [-4.455, 6.788, -10.442], [1.013, 7.127, -10.731], [-2.143, 4.577, -9.853], [-6.282, 4.235, -9.905], [1.981, 4.697, -10.494], [0.077, 8.184, -8.714], [0.417, 4.34, -8.513], [-8.457, 4.5, -8.382], [-4.253, 4.28, -8.12], [-5.365, 9.01, -8.445], [0.029, 10.602, -6.958], [-4.345, 6.643, -6.943], [-4.347, 10.933, -6.939], [0.015, 2.246, -6.864], [0.006, 6.37, -6.811], [2.162, 6.486, -5.35], [-2.162, 2.162, -5.35], [-2.162, 6.486, -5.35], [-2.162, 10.809, -5.35], [-6.486, 6.486, -5.35], [2.162, 8.647, -3.822], [-2.162, 4.324, -3.822], [-2.162, 8.647, -3.822], [-6.486, 4.324, -3.822], [-6.486, 8.647, -3.822], [-4.324, 8.647, -2.293], [0.0, 0.0, -2.293], [0.0, 4.324, -2.293], [0.0, 8.647, -2.293], [-4.324, 4.324, -2.293], [-4.324, 10.809, -0.764], [0.0, 2.162, -0.764], [0.0, 6.486, -0.764], [0.0, 10.809, -0.764], [-4.324, 6.486, -0.764], [-2.162, 6.486, 0.764], [-2.162, 10.809, 0.764], [-6.486, 6.486, 0.764], [2.162, 6.486, 0.764], [-2.162, 2.162, 0.764], [-2.162, 8.647, 2.293], [-6.486, 4.324, 2.293], [-6.486, 8.647, 2.293], [2.162, 8.647, 2.293], [-2.162, 4.324, 2.293], [0.0, 4.324, 3.822], [0.0, 8.647, 3.822], [-4.324, 4.324, 3.822], [-4.324, 8.647, 3.822], [-8.647, 4.324, 3.822], [0.0, 6.486, 5.35], [0.0, 10.809, 5.35], [-4.324, 6.486, 5.35], [-4.324, 10.809, 5.35], [0.0, 2.162, 5.35], [-6.485, 6.49, 6.869], [2.209, 6.428, 6.83], [-2.205, 2.163, 6.832], [-2.165, 6.531, 6.849], [-2.163, 10.846, 6.875], [2.218, 8.626, 8.366], [-2.181, 8.699, 8.459], [-6.489, 8.637, 8.51], [-6.496, 4.308, 8.53], [-2.241, 4.305, 8.554], [-0.017, 6.533, 9.49], [-0.016, 2.074, 9.646], [-4.345, 6.571, 9.755], [0.145, 9.874, 9.795], [-2.753, 2.634, 11.449], [-4.913, 3.534, 10.8], [1.806, 6.855, 12.217], [-2.499, 7.062, 12.377], [-6.93, 6.677, 12.69], [-0.284, 9.279, 13.271], [-4.787, 9.058, 13.69], [-0.535, 4.629, 13.035], [-0.668, 0.311, 13.79], [-4.504, 4.783, 13.9], [1.28, 6.858, 15.074], [-6.876, 2.607, 14.62], [-2.004, 2.938, 15.435], [-6.661, 10.463, 17.156], [-4.285, 7.097, 16.448], [-1.34, 5.888, 16.96], [-3.468, 10.199, 17.558], [1.909, 9.215, 17.847], [-5.099, 5.98, 19.503], [-7.422, 7.434, 16.183], [-0.545, 11.491, 18.6], [-3.951, 13.659, 22.232], [2.02, 12.269, 20.999], [-4.546, 7.625, 23.556], [1.176, 5.873, 20.278], [-1.451, 9.885, 21.366]]}, "structure_relaxed_in_r2scan": {"lattice_angstrom": [[4.324, 8.647, 0.0], [-8.647, 4.324, 0.0], [2.819, -3.088, 38.652]], "species": ["Te", "Te", "Te", "Te", "Te", "Te", "Eu", "Eu", "Eu", "Te", "Eu", "Te", "Eu", "Zn", "Zn", "Te", "Eu", "Zn", "Te", "Eu", "Eu", "Zn", "Te", "Te", "Zn", "Zn", "Zn", "Zn", "Zn", "Zn", "Te", "Te", "Te", "Te", "Te", "Zn", "Zn", "Zn", "Zn", "Zn", "Te", "Te", "Te", "Te", "Te", "Zn", "Zn", "Zn", "Zn", "Zn", "Te", "Te", "Te", "Te", "Te", "Zn", "Zn", "Zn", "Zn", "Zn", "Te", "Te", "Te", "Te", "Te", "Zn", "Zn", "Zn", "Zn", "Zn", "Te", "Te", "Te", "Te", "Te", "Zn", "Zn", "Zn", "Zn", "Zn", "Te", "Te", "Te", "Te", "Te", "Eu", "Eu", "Eu", "Zn", "Zn", "Zn", "Te", "Te", "Te", "Eu", "Eu", "Eu", "Eu", "Eu", "Zn", "Te", "Te", "Zn", "Te", "Eu", "Eu", "Eu", "Eu", "Eu", "Te", "Eu", "Eu", "Eu", "Eu", "Eu"], "cartesian_positions_angstrom": [[-2.365, 5.06, -19.791], [-4.873, 9.441, -18.561], [-5.489, 3.113, -17.538], [0.792, 2.757, -16.414], [1.364, 8.734, -17.654], [-2.108, 6.578, -16.037], [-4.47, 8.218, -14.41], [-0.924, 9.492, -15.048], [-5.776, 4.891, -14.485], [-4.061, 11.428, -14.553], [-0.623, 1.414, -13.636], [-3.314, 2.979, -13.788], [-1.533, 5.592, -12.924], [1.75, 3.198, -12.743], [1.588, 5.644, -12.715], [-2.113, 8.626, -12.114], [-4.241, 10.842, -11.252], [-0.014, 3.295, -11.005], [-1.236, 0.704, -10.572], [0.192, 10.604, -10.728], [-4.559, 6.744, -10.702], [1.044, 7.2, -10.695], [-2.205, 4.627, -9.894], [-6.296, 4.165, -9.949], [1.988, 4.745, -10.371], [0.097, 8.238, -8.674], [0.382, 4.299, -8.537], [-8.437, 4.459, -8.364], [-4.273, 4.281, -8.17], [-5.034, 8.945, -8.559], [0.025, 10.623, -6.942], [-4.346, 6.617, -6.946], [-4.337, 10.899, -6.904], [0.013, 2.224, -6.847], [0.003, 6.364, -6.816], [2.162, 6.486, -5.35], [-2.162, 2.162, -5.35], [-2.162, 6.486, -5.35], [-2.162, 10.809, -5.35], [-6.486, 6.486, -5.35], [2.162, 8.647, -3.822], [-2.162, 4.324, -3.822], [-2.162, 8.647, -3.822], [-6.486, 4.324, -3.822], [-6.486, 8.647, -3.822], [-4.324, 8.647, -2.293], [0.0, 0.0, -2.293], [0.0, 4.324, -2.293], [0.0, 8.647, -2.293], [-4.324, 4.324, -2.293], [-4.324, 10.809, -0.764], [0.0, 2.162, -0.764], [0.0, 6.486, -0.764], [0.0, 10.809, -0.764], [-4.324, 6.486, -0.764], [-2.162, 6.486, 0.764], [-2.162, 10.809, 0.764], [-6.486, 6.486, 0.764], [2.162, 6.486, 0.764], [-2.162, 2.162, 0.764], [-2.162, 8.647, 2.293], [-6.486, 4.324, 2.293], [-6.486, 8.647, 2.293], [2.162, 8.647, 2.293], [-2.162, 4.324, 2.293], [0.0, 4.324, 3.822], [0.0, 8.647, 3.822], [-4.324, 4.324, 3.822], [-4.324, 8.647, 3.822], [-8.647, 4.324, 3.822], [0.0, 6.486, 5.35], [0.0, 10.809, 5.35], [-4.324, 6.486, 5.35], [-4.324, 10.809, 5.35], [0.0, 2.162, 5.35], [-6.484, 6.456, 6.899], [2.208, 6.44, 6.852], [-2.203, 2.2, 6.85], [-2.17, 6.548, 6.864], [-2.163, 10.85, 6.934], [2.216, 8.667, 8.384], [-2.205, 8.685, 8.5], [-6.48, 8.63, 8.516], [-6.488, 4.337, 8.574], [-2.213, 4.375, 8.516], [-0.01, 6.585, 9.489], [-0.037, 2.149, 9.683], [-4.372, 6.501, 9.875], [0.197, 9.842, 9.935], [-2.6, 2.385, 11.763], [-4.67, 3.48, 10.925], [1.851, 6.924, 12.125], [-2.48, 7.053, 12.419], [-6.871, 6.673, 12.61], [-0.306, 9.227, 13.429], [-4.8, 9.106, 13.602], [-0.46, 4.661, 12.909], [-0.703, 0.426, 13.717], [-4.517, 4.792, 13.927], [1.283, 6.674, 14.838], [-6.935, 2.664, 14.48], [-1.95, 3.113, 15.36], [-6.766, 10.625, 17.027], [-4.302, 7.203, 16.353], [-1.303, 6.142, 16.749], [-3.704, 10.35, 17.456], [1.948, 9.325, 17.633], [-5.064, 5.514, 19.047], [-7.434, 7.7, 16.079], [-0.6, 11.098, 18.333], [-3.872, 13.226, 21.685], [2.121, 11.842, 20.641], [-4.456, 7.239, 22.799], [1.147, 5.473, 19.909], [-1.358, 9.512, 21.025]]}}], "notes_on_the_results": {"why_null": "Values of barrier_standard_error_eV, barrier_standard_error_is and rough_electron_barriers_at_the_semiconductors_upper_and_lower_faces_from_the_field_in_its_middle_eV that aren't known to be sound are left out.", "notes": ["in cells 1 and 2 the two interfaces together are rich in the semiconductor's anions, as the search could choose among a face's endings and add atoms; a real contact with fewer to draw on could have another barrier", "in cells 1 and 2 none of the contact's atoms is clear of the semiconductor's, so the Fermi level is the reacted layer's, which needn't be a metal", "a thin film of so reactive a metal may not keep the strain whose energy is taken out of the interface energy, and that strain energy is worth under 0.01 J/m², or under 1% of the interface energy", "in cell 1 part of the thin contact has sheared or left its crystal's sites, and the interface energy includes what that gained", "in all of its cells the two crystals have mixed, so the interface isn't abrupt: the barrier there is that of the mixed layer found, and not of the contact's own crystal and face, and the interface energy includes the heat of that reaction, as far as this thin cell and short search let it go", "the search could add or remove atoms at the chemical potentials given, as if from a reservoir, and the interface energy includes what that gained; had the two crystals been their only source, with pure elements left over, the same cells would give −3.85 J/m², or less if those elements reacted in turn", "in cell 2 the thin contact has sheared, changed its structure or lost its order, as most atoms in its middle have left its crystal's sites, and the interface energy includes what that gained", "the learned potential has this contact's own cell up to 8% from r²SCAN's, so its choice of cells is less sure", "the calculated gap is 0.2 to 0.4 eV narrower than the measured one", "the learned potential has no spin; in r²SCAN the moments were started parallel, and some may have turned over; no other start was tried, though another order may lie lower, and the real crystal may be antiferromagnetic or nonmagnetic"]}, "run_times": ["structure search with the learned potential PET-MAD, 4 runs (49 to 123 atoms): 358 to 903 s each on 16 vCPUs (AMD EPYC).", "r²SCAN relaxation in our DFT code, 2 runs (49 to 115 atoms): 157 to 1,801 s each on 16 vCPUs (AMD EPYC).", "r²SCAN single point in our DFT code (49 atoms): 910 s on 16 vCPUs (Intel Xeon).", "r²SCAN single point in our DFT code (115 atoms): 562 s on 60 vCPUs (Intel Xeon).", "r²SCAN relaxation of the bulk contact, strained and unstrained, in our DFT code, 2 runs (1 atoms): 19 to 20 s each on 4 vCPUs (AMD EPYC)."]}